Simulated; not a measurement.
{"formula": "Ce2NI3", "space_group": "C2/m", "property": "effective masses", "method": {"name": "r²SCAN+rVV10 without spin–orbit coupling or phonons, as the bare bands' conductivity masses, averaged over each edge's carriers at 300 K", "program": "The DFT code and BoltzTraP2 26.3.1"}, "notes": ["A carrier's mass is the harmonic mean over directions.", "The distance to the next band is the least at one k-point, among the states within 0.1 eV of the edge.", "The masses are averaged over magnetic domains.", "Spin–orbit coupling on its heavy atoms can change the masses markedly.", "The moments are held in their order, which a real crystal may have lost at 300 K. Another order, even of nearly the same energy, can halve or double a heavy mass.", "Values are capped at 50 mₑ. A heavier mass is only rough, and the interpolation's noise can make it far too light.", "The remaining notes are on the crystal's structure and ground state.", "r²SCAN leaves the 4f electron of trivalent Ce at the Fermi level, which can make an insulator a metal. A partly filled 4f shell has several states in r²SCAN, and a calculation can end in one that is up to 0.1 eV per atom above the lowest.", "Beside the open 4f shell of trivalent Ce, Eu or Yb, the gap in r²SCAN+rVV10 usually opens at the 4f levels, and was 4 to 8 times too narrow in our tests on five oxides.", "r²SCAN+rVV10 can choose the wrong magnetic order, or give one to a crystal that really has none."], "caution": "Some of these results are doubtful; see the notes after them.", "values": {"electron_mass_mₑ": 3.0, "electron_masses_by_direction_mₑ": {"along b": 1.6, "at 11° from a": 3.6, "at 11° from the normal to the ab plane": 9.9}, "electron_mass_within_layers_mₑ": 2.8, "electron_density_of_states_mass_mₑ": 2.9, "effective_density_of_conduction_states_at_300_K_per_cm3": 1.2e+20, "distance_to_the_next_conduction_band_of_its_spin_eV": 0.37, "hole_mass_mₑ": 18, "hole_masses_by_direction_mₑ": {"along b": 6.1, "along a": "over 50", "normal to the ab plane": "over 50"}, "hole_mass_within_layers_mₑ": 12, "hole_density_of_states_mass_mₑ": 10, "effective_density_of_valence_states_at_300_K_per_cm3": 8.5e+20, "distance_to_the_next_valence_band_of_its_spin_eV": 0.05}, "structure": {"cell": {"a": 18.658, "b": 4.131, "c": 11.931, "beta": 120.94}, "sites": [["Ce", "4i", 0.0753, 0, 0.4565], ["Ce", "4i", 0.3723, 0, 0.2242], ["N", "4i", 0.0674, 0, 0.6437], ["I", "4i", 0.1616, 0, 0.0132], ["I", "4i", 0.2734, 0, 0.3801], ["I", "4i", 0.452, 0, 0.7707]], "relaxed_in": "r²SCAN+rVV10", "starting_structure": "a calculated one from the Alexandria database"}, "ground_state": {"method": "r²SCAN+rVV10", "program": "dft", "energy_above_hull_meV_per_atom": 44, "magnetic_order": "antiferromagnetic"}, "notes_on_the_results": {"notes": ["Holes: 6.08 mₑ along b, 150 along a and 12000 normal to the ab plane, with a harmonic mean of 17.5. Within the layers the mass runs from 6.08 mₑ along b to 1500 at 17° from the normal to the ab plane, with a harmonic mean of 12.1, or 10.8 with the heavier counted as 50. Their density-of-states mass, with all bands and valleys, is 10.4 mₑ. At the edge's own wavevector, the next band of its spin lies 0.19 eV lower. Among the states within 0.1 eV of the edge, that vertical distance falls to about 0.05 eV.", "The gap of these bands, 0.17 eV, is well under HSE06's, 1.57, so their edges may be other states than the real ones, or have other shapes.", "The conduction band may be cerium's 4f, which r²SCAN misplaces.", "The magnetic cell is twice as large as the crystal's primitive cell. That folds the bands, so the next band can be the same one, brought from another wavevector.", "The remaining notes are on the crystal's structure and ground state.", "The crystal lies 44 meV per atom above another structure of this formula, one built by analogy with a form of Gd₂NBr₃, in space group P-1.", "In its magnetic order, a distortion strains the crystal by up to 0.3% and shifts atoms by up to 0.02 Å, which is averaged out in the structure that is given.", "The ground state's band edges weren't searched for again with spin–orbit coupling, so its gap with that may be too wide."], "on_the_method": {"known_error": "We have no test on magnets or on bands as narrow as its electrons' and holes', whose masses depend strongly on the functional, and whose real carriers often hop as small polarons."}}, "run_times": {"this_property": ["r²SCAN+rVV10 single point with band energies, 5 runs (24 atoms, 120 k-points, spin-polarised): from 2.6 min (bands at 1 k-point) to 9.6 min (bands at 320 k-points) on 16 vCPUs (Intel Xeon), summing to 28 min.", "BoltzTraP2, band interpolation and Boltzmann transport (24 atoms, 12 bands, 298 irreducible k-points): 4 s on 4 vCPUs (AMD EPYC).", "Together these used 7.4 vCPU-hours."]}}